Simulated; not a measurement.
{"step": "Mo(N(CH3)2)(NH2)* + H* → Mo(NH2)* + HN(CH3)2*", "face": "β-Mo₂N(001)", "about": "Part of a network of reactions for the thermal atomic layer deposition of Mo2N on itself. The slab was cut from the crystal at rev-vdW-DF2's lattice (a = 4.244, c = 7.987 Å), and is 10.3 Å thick, with its lowest 67% of atoms held and Mo and N outermost. In rev-vdW-DF2 it had the lowest surface energy of 12 endings with the film's own formula, of 8 low-index faces that aren't polar, each in its smallest cell. In rev-vdW-DF2's tests of this slab with Cl, CO and an adatom, a finer k-mesh than the energies' moved an energy of adsorption by up to 0.03 eV (1.3%), a wider cell (where the site was the same) by 0.01 eV (0.4%), and more held layers by 0.01 eV (0.6%), where the percentages are of those energies' mean size. In rev-vdW-DF2 3.5% of the bulk crystal's phonon modes are imaginary, down to 125i cm⁻¹, so it may distort, though this slab didn't. By that functional's static energies this ending would take up more N wherever the film is stable, so a lone fragment here binds to a face that would probably be partly covered. Vibrations are taken on a rigid slab, so by the reduced mass the stretch of a bond to one of its N, other than H's, can be a quarter or more too low. The film is taken to be this form of the crystal, though it may grow in another, or be amorphous.", "method": "Plane-wave PAW DFT in our DFT code. rev-vdW-DF2 made the structures and vibrations, from starts that learned potentials proposed, and r²SCAN+rVV10, optB88-vdW and RPBE are single points on those structures. optB88-vdW is close kin to rev-vdW-DF2, so their agreement shows little, and RPBE has no dispersion, so it binds large fragments too weakly. A star marks what is adsorbed. Each fragment is alone in its cell on a clean face, where a film that grows is crowded and rough. Energies are electronic, with no zero-point energy unless they say so. The slab is Mo72N36, with its lowest 72 atoms held, in a cell of 1.08 nm² by 27.5 Å, with a dipole correction. Its k-mesh is 2×2 shifted for structures and 3×3 shifted for energies, which are extrapolated from a Gaussian smearing of 0.2 eV. Each energy had a search for lower electronic states. rev-vdW-DF2's also tested for a magnet, and the other methods have spin only where it found one. Wavenumbers are with the slab held still, so by the reduced mass the stretch of a bond to one of its atoms is too low, by up to about half where that atom is much the lighter. Reactants and products are each at their lowest found, and apart, from runs that aren't among those timed here. Atoms count as bonded within 1.22 times the sum of their covalent radii plus 0.1 Å, and hollows of different stacking aren't told apart.", "search": "The learned potential PET-MAD began 36 scans and 80 guesses with the bonds half made, and refined the lowest. Another learned potential climbed from 32 copies of the lowest tops. DFT tried 2 of the lowest paths, and a lower one may exist. Moves between sites and conformers are taken to be faster than the step. One calculator jumped between all these structures, which is the likely cause of any warning on its trajectory's energy.", "known_errors": ["Against 15 barriers of small molecules on Ru, Rh, Ir and NiAl, derived from measurements (three are those of functionals that match molecular beams, one of them RPBE), the mean absolute error was 0.41 eV (46% of the mean size) in rev-vdW-DF2, 0.50 (55%) in r²SCAN+rVV10, 0.35 (39%) in optB88-vdW and 0.16 (18%) in RPBE. On average rev-vdW-DF2 put the 7 from the gas 0.56 eV (77%) too low, the 5 splittings on the surface 0.29 eV (31%) too low and the 3 recombinations 0.28 eV (22%) too high. In rev-vdW-DF2, 29 differences between them of over 0.2 eV (0.87 on average) were 58% off, and 86% had the right sign. So rev-vdW-DF2 missed our pass mark (0.2 eV and 25%, with differences under 50% off and 85% right in sign). RPBE met it. Trends between faces are barely tested. No measured case had a halogen, a precursor or a large ligand, or was on Mo or a silicide.", "In all 26 whole reactions that were checked against tabulated enthalpies (of metal halides, carbonyls and RuO₄), all four methods put the way from the gaseous precursor to the film too far uphill, by a mean 1.6 to 1.9 eV a molecule (47% to 57% of the mean size). Their spread doesn't show this error, and how it's shared among the steps is unknown.", "A random 162 steps were searched again on PET-MAD alone, about three times as hard and from another seed. In rev-vdW-DF2 its top was over 0.1 eV lower (about 14% of a typical barrier) in 24, and that much higher in 11. Only 10 of the lower ones were converged saddles that lead to the products, and those were at most 0.5 eV lower.", "As a test of the program alone, VASP made r²SCAN+rVV10 single points on the same structures for 1099 steps of smaller fragments without spin. Its barriers differed from our DFT code's by a mean 0.004 eV (0.6% of their mean size), and by at most 0.03."], "outcome": "The top is a saddle that was converged on DFT's forces, with a negative curvature along its mode. DFT relaxations from its two sides gave the structures before and after it. Those could stop at 0.05 eV/Å, so either may be a shelf and no true minimum. It's the highest point of a path of several stages, not all of which DFT followed.", "top_above_the_reactants_eV": {"rev-vdW-DF2": 1.63, "r²SCAN+rVV10": 1.63, "optB88-vdW": 1.65, "RPBE": 1.55, "range": "0.10 eV, 6% of their mean size (0.02 eV without RPBE)"}, "reaction_energy_eV": {"rev-vdW-DF2": 1.05, "r²SCAN+rVV10": 1.01, "optB88-vdW": 1.05, "RPBE": 0.93, "range": "0.12 eV, 12% of their mean size (0.04 eV without RPBE)", "signs": "agree"}, "rates": {"about": "By transition-state theory, at kT/h over the highest in free energy of the top and the two sides, with no tunnelling, diffusion or count of equivalent paths. Where two fragments meet, a constant is per site, and is to be multiplied by both coverages. The adsorbate's atoms vibrate harmonically on a rigid slab, with imaginary modes and those under 50 cm⁻¹ raised to that, which understates the entropy of what is loosely bound.", "°C": [200, 300, 400], "forward": {"rev-vdW-DF2_zero_point_change_to_the_top_eV": 0.15, "rev-vdW-DF2_prefactor_over_the_top_at_300_°C_per_s": "4.0e+13", "log10_rate_constant_per_s": {"rev-vdW-DF2": [-5.4, -2.1, 0.2], "r²SCAN+rVV10": [-5.4, -2.1, 0.3], "optB88-vdW": [-5.6, -2.3, 0.1], "RPBE": [-4.6, -1.4, 0.9], "range": [1.0, 0.9, 0.8], "range_without_RPBE": [0.2, 0.2, 0.2]}}, "backward": {"rev-vdW-DF2_zero_point_change_to_the_top_eV": -0.07, "rev-vdW-DF2_prefactor_over_the_top_at_300_°C_per_s": "9.3e+12", "log10_rate_constant_per_s": {"rev-vdW-DF2": [7.4, 8.5, 9.2], "r²SCAN+rVV10": [7.1, 8.2, 8.9], "optB88-vdW": [7.3, 8.3, 9.1], "RPBE": [7.1, 8.2, 8.9], "range": [0.3, 0.3, 0.3], "range_without_RPBE": [0.3, 0.3, 0.3]}}}, "in_rev-vdW-DF2": {"apart": {"Mo(N(CH3)2)(NH2)*": "Mo to 4 Mo; N to 1 Mo (×2)", "H*": "H to 4 Mo", "Mo(NH2)*": "Mo to 5 Mo and 1 N; N to 1 Mo", "HN(CH3)2*": "N to 1 Mo"}, "along_the_path": {"before": {"eV_against_the_top_on_the_structures_mesh": -0.67, "parting_Mo1–N6_Å": 2.23, "forming_N6–H14_Å": 1.04, "bonded": "Mo to 4 Mo; N to 1 Mo"}, "top": {"eV_against_the_top_on_the_structures_mesh": 0.0, "parting_Mo1–N6_Å": 2.69, "forming_N6–H14_Å": 1.04, "bonded": "Mo to 5 Mo; N to 1 Mo (×2)"}, "after": {"eV_against_the_top_on_the_structures_mesh": -0.16, "parting_Mo1–N6_Å": 3.22, "forming_N6–H14_Å": 1.04, "bonded": "Mo to 5 Mo; N to 1 Mo (×2)"}}, "at_the_top": {"bonds_to_the_slab_Å": {"Mo1–Mo(s)": [2.28, 2.62, 2.68, 2.89, 3.31], "N6–Mo(s)": [2.46], "N11–Mo(s)": [2.18]}, "own_bonds_Å": {"C2–N6": 1.47, "N6–C7": 1.48, "Mo1–N11": 2.11}, "bader_charge_e": -0.09, "bader_charges_e": {"Mo1": 0.45, "C2": 0.28, "N6": -1.05, "C7": 0.3, "N11": -1.19}, "work_function_eV": {"clean": 4.15, "with_it": 3.04}, "d_band_centre_of_the_bonded_atoms_when_clean_eV": -0.33, "largest_move_of_a_slab_atom_Å": 0.17, "wavenumbers_cm-1": "118i 58 69 93 116 148 161 176 199 221 261 266 335 427 497 588 639 678 831 932 989 1043 1105 1161 1198 1364 1382 1390 1405 1425 1433 1463 1471 2781 2903 2916 2977 2989 3015 3044 3318 3412", "structure_Å": "Mo1 0.00 0.00 1.26; C2 -1.98 0.84 3.06; H3 -2.70 0.21 2.52; H4 -2.43 1.19 4.01; H5 -1.10 0.23 3.35; N6 -1.57 1.97 2.21; C7 -0.73 2.94 2.94; H8 -0.66 3.87 2.35; H9 -1.16 3.16 3.93; H10 0.29 2.54 3.05; N11 1.58 -1.21 1.96; H12 1.36 -2.14 2.34; H13 2.38 -0.82 2.47; H14 -2.43 2.46 1.88; Mo(s) 0.31 0.23 -2.03; Mo(s) 1.76 1.71 -0.27; Mo(s) -1.20 -1.29 -0.19; Mo(s) 1.81 -1.21 -0.21; Mo(s) -1.25 1.85 -0.23"}}, "run_times": ["a search for a fragment's poses with the learned potential PET-MAD (121 atoms): 1,514 s on 16 vCPUs (Intel Xeon).", "a search for a step's saddles with the learned potential PET-MAD (122 atoms): 4,215 s on 16 vCPUs (Intel Xeon).", "rev-vdW-DF2 search for a saddle and its ends in our DFT code, with the learned potential PET-MAD choosing the steps (122 atoms): 3,244 s on 16 vCPUs (AMD EPYC).", "rev-vdW-DF2 relaxation of a slab in our DFT code (108 atoms): 56 s on 16 vCPUs (AMD EPYC).", "rev-vdW-DF2 single point on a slab in our DFT code, with a search for lower electronic states, 3 runs (108 to 122 atoms): 31 to 1,487 s each on 16 vCPUs (AMD EPYC, Intel Xeon).", "r²SCAN+rVV10 single point on a slab in our DFT code, with a search for lower electronic states, 2 runs (108 to 122 atoms): 227 to 241 s each on 16 vCPUs (AMD EPYC).", "optB88-vdW single point on a slab in our DFT code, with a search for lower electronic states, 2 runs (108 to 122 atoms): 86 to 95 s each on 16 vCPUs (AMD EPYC, Intel Xeon).", "RPBE single point on a slab in our DFT code, with a search for lower electronic states, 2 runs (108 to 122 atoms): 120 to 122 s each on 16 vCPUs (Intel Xeon).", "searches for saddles and their ends with a learned potential, and not DFT (122 atoms): 31 s on one shared H100.", "rev-vdW-DF2 force constants of an adsorbate by finite differences in our DFT code, 3 runs (122 atoms): 660 to 848 s each on 16 vCPUs (AMD EPYC)."]}